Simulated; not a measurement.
{"formula": "Sc5SiS5", "space_group": "C2/m", "property": "surface energy and work function", "of": {"face": "(0 0 1)", "termination": "half a plane of S, with ScS at 1.16 Å beneath it as cut"}, "method": {"name": "r²SCAN on a slab", "program": "dft", "known_error": "In our r²SCAN tests, work functions were 0.2 eV too low on average and up to 0.7 (37 faces of 16 crystals), and five elements' mean surface energies within 21% of measurement; compounds' are untested."}, "notes": ["The surface stress is rough: in our test on one face of a metal, it went from 0.8 to 1.9 N/m with the mesh and the thickness.", "The cut leaves half of one plane on each side, and a face that ends in a whole plane can have very different values.", "The cut breaks 13.0 Sc–S (2.55 to 2.60 Å) and 6.5 Sc–Sc (3.64 Å) bonds per nm², for the two new faces together.", "The slab is bare and stoichiometric. A learned potential (PET-OMat) chose its cut and starting positions, from which r²SCAN relaxed it. A reconstruction may have been missed, and no other thickness was tried."], "structure": {"cell": {"a": 11.765, "b": 5.243, "c": 7.428, "beta": 108.39}, "sites": [["Sc", "2a", 0, 0, 0], ["Sc", "4i", 0.3349, 0, 0.6634], ["Sc", "4i", 0.3391, 0, 0.1754], ["Si", "2b", 0, 0.5, 0], ["S", "2d", 0, 0.5, 0.5], ["S", "4i", 0.1705, 0, 0.3333], ["S", "4i", 0.172, 0, 0.8406]], "relaxed_in": "r²SCAN", "starting_structure": "a guess, made by putting other elements into a known structure and scaling its cell", "slab": {"atoms": 44, "thickness_A": 14.1, "surface_cell": {"a": 6.44, "b": 9.82, "gamma": 102.8}}}, "values": {"surface_energy_J_per_m2": 0.86, "work_function_eV": 4.27, "tensile_surface_stress_averaged_over_directions_N_per_m": 0.3, "outer_atoms_move_out_from_slab_middle_A": {"S": -0.03}}, "ground_state": {"method": "r²SCAN", "program": "dft", "energy_above_hull_meV_per_atom": 31, "magnetic_order": "none"}, "notes_on_the_results": {"notes": ["Another cut of this face gives 0.97 J/m², as the mean of its two sides."]}, "run_times": {"this_property": ["The learned potential PET-OMat, first guess at the structure, which DFT may not use (11 atoms): 9 s on 4 vCPUs (Intel Xeon).", "The learned potential PET-OMat, screening and relaxations of candidate slabs, 3 runs (at most 112 atoms): from 18 s (1 face) to 2.7 min (16 faces) on 16 vCPUs, summing to 3.6 min.", "r²SCAN relaxation in a fixed cell, 4 runs (cell with vacuum): from 20 s (22 atoms, 49 k-points, 4 steps) to 58 s (44 atoms, 24 k-points, 5 steps) on 16 vCPUs (AMD EPYC), summing to 2.4 min.", "r²SCAN single point, 8 runs: from 20 s (11 atoms, 1,210 k-points) to 1.8 min (44 atoms, 40 k-points, cell with vacuum) on 16 vCPUs, summing to 6.2 min.", "Together these used 3.2 vCPU-hours.", "These runs were for 4 cuts of its faces together."]}}